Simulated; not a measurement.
{"material": "amorphous Si₈₀Ca₂₀ oxide", "family": "silicate glasses and oxynitrides", "design": {"base": "Si", "second": "Ca", "second_percent": 20, "third": null, "third_percent": 0, "fourth": null, "fourth_percent": 0, "nitrogen": 0}, "nominal_atomic_percent": {"Ca": 7.14, "O": 64.29, "Si": 28.57}, "method": "One cell of this glass, which learned potentials quenched from the melt and DFT then relaxed. One cell's values scatter about the glass's. Springs kept the hot anions from pairing. So fast a quench leaves more disorder than a real glass has, and the composition may really crystallise or unmix. VASP then calculated the cells in r²SCAN+rVV10 at one k-point, without spin. A cell counts as relaxed if no force is over 0.15 eV/Å. A learned potential proposes how the ions follow a strain or a field, and directions in which it slides are pinned. That can leave one cell's modulus a fifth too high. The moduli are Voigt's averages, an upper bound. Neighbours are counted within 1.32 times the cation's usual distance to its three nearest anions, and their means are over the cations. The mean bond length averages each kind of bond's median. The formation energy is from the elements' crystals and molecules, whose runs had their own cutoff and k-meshes, with no correction. The electrons' responses are plain r²SCAN's. The spectrum is of independent electrons on a finer mesh, with the empty bands raised by HSE06's shift. Tauc's line is fitted where α is 30,000 to 200,000 per cm, and no gap is given where it ends well below the cells' lowest transitions. The index is at 633 nm, from ε∞ in a finite field, with that spectrum's dispersion.", "check_against_measurements": {"summary": "Against measurements on dense films and bulk glasses of oxides and oxynitrides, this method's mean error, and its root-mean-square error in a change, were: density 1% low and 5% (45 cases); Young's modulus 18% low and 21% (29 cases); index 1% high and 3% (34 cases); dielectric constant κ 3% low and 37% (76 cases); Tauc gap 13% low and 23% (31 cases, and 1 with no value). Over amorphous materials of all sorts, they were 1% high and 2% for 50 bond lengths, and 1% high and 13% for 53 coordination numbers. No formation energy or thermal conductivity was compared.", "properties": {"density": {"bar": "met", "least_change_taken_as_resolved": "12%"}, "Young's modulus": {"bar": "missed, with an error in a change of 21% (23% among films), against a bar of 11% and 64% for predicting no change", "least_change_taken_as_resolved": "26%"}, "refractive index": {"bar": "missed, with an error in a change of 4.1% among films, against a bar of 3.5% and 19% for predicting no change", "least_change_taken_as_resolved": "7%"}, "dielectric constant κ": {"bar": "missed, with an error in a change of 37% (45% among films), against a bar of 15% and 90% for predicting no change", "least_change_taken_as_resolved": "57%"}, "Tauc gap": {"bar": "missed, with an error in a change of 23%, against a bar of 9% and 39% for predicting no change", "least_change_taken_as_resolved": "26%"}, "mean bond length": {"bar": "missed, with an error in a change of 2.7% among films, against a bar of 2% and 22% for predicting no change", "least_change_taken_as_resolved": "4%"}, "mean coordination number": {"bar": "missed, with an error in a change of 13% (15% among films), against a bar of 10% and 69% for predicting no change", "least_change_taken_as_resolved": "17%"}}}, "atoms_in_the_cell": {"Ca": 7, "O": 65, "Si": 29}, "density_g_per_cm3": 2.446, "youngs_modulus_gpa": 59.738, "mean_coordination": 4.389, "mean_bond_length_angstrom": 1.834, "formation_energy_ev_per_atom": -3.029, "static_dielectric_constant": 5.39, "refractive_index": 1.529, "tauc_gap_ev": 6.998, "bulk_modulus_gpa": 38.959, "shear_modulus_gpa": 24.002, "electronic_dielectric_constant": 2.309, "hse06_gap_between_levels_at_gamma_ev": 5.802, "failures": [], "structure_from_the_learned_potential": {"cubic_cell_side_angstrom": 11.361, "positions_angstrom": {"Ca": [[7.539, 2.607, 6.949], [8.902, 11.064, 5.216], [9.747, 9.064, 9.516], [3.924, 1.124, 0.624], [6.855, 2.111, 2.004], [8.479, 7.581, 5.413], [9.895, 5.559, 9.081]], "O": [[0.596, 1.886, 7.343], [0.012, 4.123, 5.855], [7.988, 2.117, 9.523], [4.741, 2.14, 2.563], [9.984, 3.744, 10.378], [0.633, 3.568, 2.368], [7.698, 1.787, 4.595], [0.3, 10.387, 5.023], [4.219, 8.61, 6.557], [3.196, 11.052, 6.197], [3.565, 2.932, 10.271], [9.718, 9.18, 6.383], [9.339, 2.448, 2.703], [6.49, 9.635, 7.232], [1.58, 0.238, 9.314], [9.587, 3.127, 7.459], [1.727, 4.655, 9.799], [3.101, 8.145, 1.479], [9.123, 11.236, 2.456], [6.747, 4.019, 1.129], [6.654, 10.698, 2.378], [11.147, 7.462, 8.826], [9.468, 5.916, 6.731], [2.508, 10.43, 0.064], [5.155, 8.136, 11.235], [3.774, 4.466, 8.138], [10.214, 6.956, 1.773], [6.501, 7.213, 6.187], [1.999, 8.938, 9.264], [5.036, 6.083, 1.483], [8.258, 9.279, 3.905], [1.204, 6.048, 2.791], [1.029, 8.653, 6.828], [2.966, 4.027, 3.47], [7.639, 6.504, 1.422], [10.26, 1.845, 5.205], [2.318, 1.594, 2.707], [10.33, 6.095, 4.279], [2.545, 4.633, 0.935], [5.707, 2.706, 8.839], [11.099, 10.817, 7.665], [1.599, 2.354, 0.257], [3.707, 2.024, 5.052], [4.049, 10.55, 2.026], [9.125, 7.242, 10.671], [3.77, 6.298, 10.009], [9.11, 1.489, 0.323], [4.967, 10.155, 4.484], [8.514, 8.97, 1.211], [6.306, 5.88, 10.559], [6.233, 0.152, 9.073], [2.123, 6.576, 7.966], [2.577, 9.077, 4.538], [5.571, 7.659, 8.648], [8.006, 0.407, 7.122], [3.481, 1.907, 7.702], [11.32, 9.942, 10.678], [5.973, 1.43, 11.306], [5.447, 8.409, 2.554], [10.489, 1.231, 9.493], [11.332, 1.003, 1.754], [0.155, 8.228, 3.684], [8.919, 4.089, 4.844], [5.54, 0.79, 6.604], [1.463, 10.069, 2.472]], "Si": [[1.873, 4.645, 2.436], [6.496, 1.581, 9.829], [8.141, 9.914, 2.465], [1.123, 9.466, 3.946], [0.279, 0.757, 8.483], [3.515, 2.471, 3.501], [6.577, 11.205, 7.508], [11.142, 6.795, 3.07], [1.423, 10.18, 10.17], [1.082, 2.126, 1.808], [2.709, 9.72, 1.513], [5.712, 8.187, 7.11], [11.211, 9.699, 6.48], [6.48, 5.512, 0.822], [1.204, 7.896, 8.269], [4.119, 2.995, 8.709], [8.887, 7.376, 0.875], [3.735, 9.686, 5.479], [5.244, 6.999, 10.056], [10.069, 5.078, 5.538], [9.746, 1.18, 1.75], [2.29, 3.709, 10.993], [3.958, 1.108, 6.367], [4.671, 7.639, 1.354], [9.048, 2.569, 4.307], [9.47, 2.275, 10.231], [10.816, 2.728, 6.543], [2.842, 5.545, 8.937], [5.308, 9.969, 2.923]]}}, "structure_relaxed_by_dft": {"cubic_cell_side_angstrom": 11.318, "positions_angstrom": {"Ca": [[7.538, 2.649, 6.935], [8.858, 11.019, 5.159], [9.7, 9.048, 9.49], [3.907, 1.101, 0.63], [6.831, 2.071, 2.017], [8.433, 7.544, 5.379], [9.889, 5.546, 9.04]], "O": [[0.628, 1.883, 7.295], [0.032, 4.111, 5.792], [7.973, 2.122, 9.474], [4.728, 2.111, 2.562], [9.973, 3.75, 10.361], [0.622, 3.55, 2.39], [7.649, 1.769, 4.554], [0.291, 10.387, 4.988], [4.202, 8.536, 6.527], [3.174, 10.988, 6.221], [3.54, 2.916, 10.243], [9.669, 9.157, 6.333], [9.306, 2.453, 2.685], [6.479, 9.601, 7.151], [1.609, 0.252, 9.268], [9.593, 3.153, 7.449], [1.696, 4.637, 9.753], [3.066, 8.083, 1.488], [9.052, 11.202, 2.447], [6.752, 3.971, 1.118], [6.601, 10.642, 2.352], [11.11, 7.475, 8.787], [9.478, 5.93, 6.704], [2.527, 10.381, 0.053], [5.146, 8.106, 11.24], [3.758, 4.459, 8.116], [10.186, 6.961, 1.734], [6.496, 7.129, 6.217], [2.029, 8.916, 9.198], [5.012, 6.022, 1.501], [8.204, 9.222, 3.869], [1.204, 6.039, 2.787], [1.031, 8.631, 6.768], [2.964, 4.013, 3.472], [7.607, 6.473, 1.415], [10.211, 1.841, 5.187], [2.306, 1.573, 2.714], [10.258, 6.051, 4.217], [2.524, 4.612, 0.936], [5.692, 2.701, 8.817], [11.061, 10.778, 7.639], [1.563, 2.337, 0.263], [3.674, 2.002, 5.049], [4.007, 10.493, 2.048], [9.077, 7.205, 10.596], [3.728, 6.308, 9.977], [9.089, 1.477, 0.305], [4.956, 10.132, 4.502], [8.464, 8.941, 1.167], [6.259, 5.842, 10.522], [6.246, 0.141, 9.027], [2.108, 6.55, 7.907], [2.566, 9.058, 4.498], [5.561, 7.679, 8.65], [8.003, 0.434, 7.068], [3.461, 1.893, 7.694], [11.299, 9.913, 10.621], [5.956, 1.403, 11.271], [5.396, 8.348, 2.603], [10.476, 1.249, 9.45], [11.284, 0.972, 1.782], [0.131, 8.2, 3.701], [8.86, 4.071, 4.86], [5.525, 0.795, 6.574], [1.416, 10.022, 2.432]], "Si": [[1.867, 4.629, 2.442], [6.484, 1.572, 9.794], [8.087, 9.867, 2.431], [1.104, 9.444, 3.919], [0.304, 0.762, 8.442], [3.504, 2.454, 3.501], [6.577, 11.169, 7.455], [11.095, 6.78, 3.044], [1.449, 10.149, 10.114], [1.067, 2.106, 1.821], [2.682, 9.661, 1.503], [5.698, 8.144, 7.094], [11.164, 9.677, 6.44], [6.453, 5.465, 0.823], [1.213, 7.882, 8.214], [4.103, 2.987, 8.687], [8.847, 7.344, 0.846], [3.713, 9.638, 5.475], [5.213, 6.99, 10.04], [10.039, 5.066, 5.507], [9.705, 1.175, 1.739], [2.254, 3.689, 10.952], [3.938, 1.092, 6.362], [4.639, 7.58, 1.389], [8.999, 2.563, 4.285], [9.452, 2.283, 10.187], [10.8, 2.727, 6.508], [2.817, 5.534, 8.903], [5.268, 9.918, 2.938]]}}, "run_times": ["melt and quench on the learned potential PET-MAD-S 1.6 (with VASP's single points, to correct its pressure), 6 runs (98 to 101 atoms): 5,686 to 7,205 s each on 4 vCPUs (AMD EPYC, Intel Xeon).", "r²SCAN+rVV10 relaxation in VASP, 6 runs (98 to 101 atoms): 302 to 748 s each on 16 vCPUs (AMD EPYC).", "r²SCAN response to a field in VASP, 4 runs (98 to 101 atoms): 1,607 to 2,098 s each on 16 vCPUs (AMD EPYC).", "r²SCAN+rVV10 force constants in VASP, 4 runs (98 to 101 atoms): 427 to 786 s each on 16 vCPUs (AMD EPYC, Intel Xeon).", "r²SCAN+rVV10 elastic constants in VASP, 6 runs (98 to 101 atoms): 879 to 1,283 s each on 16 vCPUs (AMD EPYC).", "HSE06 levels in VASP, 4 runs (98 to 101 atoms): 135 to 197 s each on 16 vCPUs (AMD EPYC, Intel Xeon).", "r²SCAN optical spectrum in VASP, 4 runs (98 to 101 atoms): 408 to 757 s each on 16 vCPUs (AMD EPYC, Intel Xeon).", "r²SCAN response to a field in VASP (again, by damped steps, as the Born charges had missed their sum rule) (98 atoms): 1,934 s on 16 vCPUs (AMD EPYC)."]}